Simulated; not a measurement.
{"formula": "SrRhF5", "space_group": "C2/c", "property": "Bader charges", "method": {"name": "r²SCAN, with Bader's analysis of the density", "program": "our DFT code", "known_error": "In our tests on over 100 crystals, our DFT code's and VASP's mean charges of an element differed by 0.01 e in the median, and by about 0.3 e at most, in perchlorates, where our DFT code's match a calculation with all the electrons."}, "notes": ["Sites are numbered by element in the order of the structure's list, and are given only where an element's atoms differ by 0.05 e or more.", "A Bader charge is not an oxidation state: in a salt it's usually smaller, and in an alloy it also counts how the atoms share the space.", "Our own script averages the atoms' charges, and gives any maximum of the density on a bond between two like atoms of a non-metal or metalloid to those atoms.", "The remaining notes are on the crystal's structure and ground state.", "In our tests on compounds of Rh, Ir, Pd, Pt or Au with oxygen or a halogen, the gap in r²SCAN was typically 30 to 50% narrower than HSE06's, which may itself be too wide."], "values": {"mean_charges_e": {"Sr": 1.75, "Rh": 1.72, "F": -0.69}, "charges_of_unlike_sites_e": {"F1": -0.64, "F2": -0.72, "F3": -0.7}, "mean_basin_volumes_Å3": {"Sr": 16.8, "Rh": 12.3, "F": 16.3}}, "structure": {"cell": {"a": 9.442, "b": 6.84, "c": 7.778, "beta": 114.43}, "sites": [["Sr", "4e", 0, 0.4547, 0.25], ["Rh", "4a", 0, 0, 0], ["F", "4e", 0, 0.0783, 0.25], ["F", "8f", 0.0134, 0.2869, 0.9717], ["F", "8f", 0.2267, 0.0245, 0.6172]], "relaxed_in": "r²SCAN", "starting_structure": "a calculated one from the Alexandria database"}, "ground_state": {"method": "r²SCAN", "program": "our DFT code", "energy_above_hull_meV_per_atom": 48, "magnetic_order": "none"}, "notes_on_the_results": {"notes": ["The basins leave out 3% of the cell, where the density is under 0.001 electrons per bohr³.", "The remaining notes are on the crystal's structure and ground state.", "Another structure of this formula, one built by analogy with a form of SrFeF₅, in space group P2_1/c, lies 46 meV per atom below the crystal."]}, "run_times": {"this_property": ["Our DFT code, r²SCAN single point with Bader charges (14 atoms, 196 k-points): 10 s on 16 vCPUs (AMD EPYC)."]}}